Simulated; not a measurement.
{"material": "ScIr on ZnO(0001)", "family": "contacts to zinc oxide and gallium oxide", "design": {"semiconductor": "ZnO", "face": "(0001)", "contact": "ScIr"}, "name": "ScIr on ZnO(0001)", "semiconductor": "ZnO", "semiconductor_face": "(0001)", "contact": "ScIr", "contact_structure": "relaxed from COD 1537629", "contact_space_group": "Pm-3m", "spin": "none, so any magnetic order is left out", "terminating_element": null, "segregated_element": null, "method": "Periodic cells of alternating semiconductor and contact, each with two interfaces and its own orientation of the contact, which takes the strain. The learned potential PET-MAD chose each cell's endings and arrangement. Our DFT code then relaxed all but the semiconductor's middle in r²SCAN (PAW, 480 eV). A barrier joins r²SCAN's Fermi level to the bulk's HSE06 band edges through the electrostatic potential in that middle, with spin–orbit coupling in the valence edge. It is the named face's, and the interface energy is the mean of that face's and the opposite one's. The interface energy is against the bulk semiconductor and the strained contact, whose strain energy is the learned potential's, at the chemical potentials given, which are in the middle of any range that is left free, and against the pure element for any added atoms. That with no reservoir has each cell at the potentials that favour it least, of those that the two crystals allow. A relaxation has settled once its forces are under 0.12 eV/Å and the next step promises under 0.03 eV, or once they are under 0.35 eV/Å and two steps have gained under 0.03 eV.", "check_against_measurements": {"summary": "This method failed its comparison with measurements on such contacts. Against published electron barriers of 28 contacts on ZnO and β-Ga₂O₃, it was 0.57 eV off (root mean square), and 0.28 eV too low on average. The difference between two contacts was 0.75 eV off, which is worse than the 0.25 eV of predicting none, as it makes barriers vary with the metal far more than measured ones do. Compounds and interface energies are unchecked. That comparison came before the search was made to favour stoichiometric faces, and a rerun of most of its cases was still worse than predicting none. The calculated gaps of ZnO and β-Ga₂O₃ are only 2.50 and 4.19 eV, against a measured 3.35 (as quoted in Allen's thesis, University of Canterbury, 2008) and 4.88 (as quoted by Mock et al., Physical Review B 96, 245205, 2017), so hole barriers are probably too low. So these values are this method's, and aren't known to be a real contact's.", "properties": {}}, "notes": ["on this polar face the barrier is rough, as the potential's slope in the semiconductor's middle is followed in a straight line to the face", "every interface is clean and at 0 K; the search lets the outer 3 to 4 Å of each crystal mix, which for a reactive metal can take up most or all of the contact, as that may be only 11 Å thick", "the search is short and can miss the lowest arrangement, and the barriers have no image lowering or band bending", "the k-mesh is shifted to leave out the zone's centre, so states at a band's very edge aren't sampled; a negative barrier means that the Fermi level lies in the band, and its size is rough", "VASP supplied the band edges' small steps from the k-mesh to the true extrema, and the spin–orbit shift", "in choosing the cells, any more or less O than a stoichiometric face has was priced at whichever end of the semiconductor's range of chemical potentials favours it least", "the search could add or remove outer atoms, so the element that meets the contact needn't be the one that usually ends this face"], "caution": "Some of these results are doubtful; see the notes after them.", "electron_barrier_eV": -1.14, "hole_barrier_eV": 3.64, "hse06_band_gap_eV": 2.5, "interface_energy_J_per_m2": -2.0, "interface_energy_with_no_reservoir_J_per_m2": 0.45, "values_are": "means over the cells", "cells_without_a_result": 0, "barrier_standard_error_eV": 0.27, "barrier_standard_error_is": "from the 0.27 eV by which such a contact's cells usually scatter", "chemical_potentials_against_the_elements_eV": {"Zn": -1.64, "O": -1.64, "Sc": -1.14, "Ir": -1.14}, "cells": [{"contact_face": "(111)", "contact_strains_percent": [-5.7, -5.7], "area_angstrom2": 63.6, "formula": "Ir24O63Sc31Zn56", "electron_barrier_eV": -1.14, "hole_barrier_eV": 3.64, "interface_energy_J_per_m2": -2.0, "rough_electron_barrier_at_the_opposite_face_eV": 0.01, "depth_of_the_deepest_atom_whose_bonding_differs_from_the_bulks_angstrom": 5.8, "k_mesh": [4, 4, 1], "largest_force_eV_per_angstrom": 0.106, "relaxation_settled": true, "thickest_mixed_layer_angstrom": 2.4, "contact_atoms": 55, "contact_atoms_over_3.6_angstrom_from_the_semiconductors": 28, "structure_from_the_learned_potential": {"lattice_angstrom": [[-1.619, 8.415, 0.0], [-6.478, -5.61, 0.0], [-0.57, 1.033, 36.915]], "species": ["Ir", "Ir", "Ir", "Ir", "Sc", "Sc", "Sc", "Ir", "Ir", "Sc", "Ir", "O", "Sc", "Sc", "Sc", "Zn", "Sc", "Ir", "Sc", "O", "O", "O", "O", "O", "O", "Zn", "Zn", "Zn", "Zn", "Zn", "Zn", "O", "O", "O", "O", "O", "O", "O", "Zn", "Zn", "Zn", "Zn", "Zn", "Zn", "Zn", "O", "O", "O", "O", "O", "O", "O", "Zn", "Zn", "Zn", "Zn", "Zn", "Zn", "Zn", "O", "O", "O", "O", "O", "O", "O", "Zn", "Zn", "Zn", "Zn", "Zn", "Zn", "Zn", "O", "O", "O", "O", "O", "O", "O", "Zn", "Zn", "Zn", "Zn", "Zn", "Zn", "Zn", "O", "O", "O", "O", "O", "O", "O", "Zn", "Zn", "Zn", "Zn", "Zn", "Zn", "Zn", "O", "O", "O", "O", "O", "O", "O", "Zn", "Zn", "Zn", "Zn", "Zn", "Zn", "Zn", "Zn", "Zn", "Zn", "Zn", "O", "O", "Zn", "O", "Zn", "O", "O", "O", "Zn", "Sc", "O", "O", "O", "O", "Sc", "Sc", "O", "Sc", "O", "Sc", "O", "O", "Sc", "Sc", "Ir", "Ir", "Ir", "Sc", "Sc", "Sc", "Ir", "Ir", "Ir", "Ir", "Ir", "Sc", "Sc", "Sc", "Sc", "Ir", "Ir", "Ir", "Ir", "Sc", "Sc", "Sc", "Sc", "Ir", "Ir", "Ir", "Ir", "Sc", "Sc", "Sc", "Sc"], "cartesian_positions_angstrom": [[-4.948, -3.474, -16.281], [-2.533, 3.492, -16.184], [-5.746, 0.723, -16.099], [-1.778, -0.734, -16.073], [-4.975, 3.183, -15.064], [-0.782, 1.756, -14.991], [-1.951, 5.774, -15.019], [-3.25, 1.063, -14.425], [-6.314, -1.406, -14.366], [-3.71, -2.048, -14.363], [-7.32, 2.459, -14.208], [-4.81, 4.522, -13.282], [-3.066, 3.248, -12.738], [-4.84, 0.607, -12.521], [-1.562, -0.157, -12.585], [-7.605, 0.482, -12.554], [-6.344, 3.505, -12.014], [-3.517, 5.691, -11.975], [-6.472, -2.11, -11.959], [-4.659, 2.44, -11.522], [-6.145, -0.359, -11.108], [-0.178, 0.248, -11.05], [-3.262, 0.079, -11.122], [-1.72, 2.826, -11.042], [-5.097, -3.089, -10.839], [-3.339, 1.794, -10.137], [-1.975, 4.751, -10.162], [-4.483, -1.102, -10.117], [-2.831, 7.175, -10.072], [-4.677, 4.991, -9.946], [-6.695, -3.93, -9.83], [-3.248, 1.881, -8.241], [-1.632, 4.669, -8.253], [-4.793, -0.969, -8.232], [-1.565, -0.922, -8.203], [-6.491, 1.871, -8.184], [-4.87, 4.685, -8.092], [-6.535, -3.721, -7.991], [-6.448, 0.034, -7.644], [-4.933, 2.762, -7.542], [-3.194, 0.005, -7.528], [-8.015, 2.747, -7.444], [-1.698, 2.861, -7.456], [-4.876, -2.788, -7.442], [-3.209, 5.624, -7.458], [-4.857, -2.799, -5.508], [-6.469, -0.015, -5.63], [-3.236, 0.006, -5.583], [-4.855, 2.8, -5.567], [-0.004, -0.003, -5.5], [-1.639, 2.821, -5.524], [-3.233, 5.615, -5.531], [-6.49, -3.738, -4.89], [-1.59, 4.697, -4.892], [-4.866, -0.916, -4.9], [-6.467, 1.841, -4.909], [-1.631, -0.927, -4.884], [-3.255, 1.869, -4.89], [-4.856, 4.655, -4.893], [-6.478, -3.74, -2.929], [-1.619, 4.675, -2.929], [-4.858, -0.935, -2.929], [-6.478, 1.87, -2.929], [-1.619, -0.935, -2.929], [-3.239, 1.87, -2.929], [-4.858, 4.675, -2.929], [-4.858, -2.805, -2.296], [-6.478, 0.0, -2.296], [-3.239, 0.0, -2.296], [-4.858, 2.805, -2.296], [0.0, 0.0, -2.296], [-1.619, 2.805, -2.296], [-3.239, 5.61, -2.296], [-4.858, -2.805, -0.316], [-6.478, 0.0, -0.316], [-3.239, 0.0, -0.316], [-4.858, 2.805, -0.316], [0.0, 0.0, -0.316], [-1.619, 2.805, -0.316], [-3.239, 5.61, -0.316], [-6.478, -3.74, 0.316], [-1.619, 4.675, 0.316], [-4.858, -0.935, 0.316], [-6.478, 1.87, 0.316], [-1.619, -0.935, 0.316], [-3.239, 1.87, 0.316], [-4.858, 4.675, 0.316], [-6.478, -3.74, 2.296], [-1.619, 4.675, 2.296], [-4.858, -0.935, 2.296], [-6.478, 1.87, 2.296], [-1.619, -0.935, 2.296], [-3.239, 1.87, 2.296], [-4.858, 4.675, 2.296], [-4.858, -2.805, 2.929], [-6.478, 0.0, 2.929], [-3.239, 0.0, 2.929], [-4.858, 2.805, 2.929], [0.0, 0.0, 2.929], [-1.619, 2.805, 2.929], [-3.239, 5.61, 2.929], [-4.807, -2.815, 4.983], [-6.457, 0.031, 4.951], [-3.245, -0.04, 4.895], [-4.865, 2.847, 4.917], [-0.026, 0.013, 4.917], [-1.619, 2.776, 4.988], [-3.267, 5.584, 4.962], [-6.423, -3.751, 5.385], [-1.604, 4.709, 5.451], [-4.851, -0.934, 5.545], [-6.492, 1.925, 5.493], [-1.615, -0.941, 5.543], [-3.394, 1.776, 5.576], [-4.836, 4.652, 5.763], [-1.92, 2.517, 7.258], [-3.372, 5.484, 7.881], [-5.109, 3.331, 8.043], [-6.463, 0.242, 7.914], [-1.55, -0.988, 7.53], [-1.506, 4.501, 7.507], [-4.673, -2.731, 7.997], [-6.554, 2.099, 7.481], [-3.078, 0.343, 7.852], [-4.794, -0.784, 7.585], [-6.584, -3.539, 8.03], [-5.38, 3.245, 9.943], [-8.163, 2.838, 8.433], [-0.736, 3.612, 9.487], [-2.955, 0.432, 9.787], [-2.959, 4.894, 9.702], [-6.623, -0.068, 9.945], [-5.051, -2.375, 10.207], [-4.609, -0.344, 10.53], [-4.801, 4.973, 10.728], [-8.126, 2.432, 10.425], [-2.042, 6.041, 10.966], [-2.249, -1.561, 11.521], [-1.645, 0.496, 11.338], [-1.249, 2.58, 11.096], [-4.59, 1.18, 11.909], [-6.234, 2.398, 11.519], [-5.958, -2.77, 12.252], [-2.385, 3.821, 12.453], [-5.457, 4.186, 13.222], [-4.938, -0.425, 13.234], [-2.761, -1.874, 13.493], [-3.934, 2.075, 13.705], [-7.309, -0.474, 13.99], [-6.396, -4.925, 13.89], [-2.263, 0.345, 14.9], [-6.33, 1.81, 14.971], [-3.184, 4.568, 14.978], [-5.524, -2.562, 14.956], [-2.311, 6.938, 15.899], [-5.535, 4.07, 15.943], [-1.499, 2.649, 15.747], [-4.709, -0.167, 15.9], [-6.352, -4.789, 16.899], [-3.098, -1.998, 16.894], [-7.171, -0.593, 16.852], [-3.922, 2.182, 16.869], [-3.095, 4.513, 17.857], [-6.342, 1.743, 17.882], [-2.294, 0.367, 17.862], [-5.568, -2.479, 17.822], [-2.301, 6.879, 18.794], [-5.547, 4.078, 18.842], [-1.483, 2.685, 18.81], [-4.732, -0.152, 18.776], [-3.923, 2.155, 19.816], [-7.126, -0.539, 19.833], [-3.1, -1.981, 19.753], [-6.38, -4.848, 19.876]]}, "structure_relaxed_in_r2scan": {"lattice_angstrom": [[-1.619, 8.415, 0.0], [-6.478, -5.61, 0.0], [-0.573, 1.046, 36.95]], "species": ["Ir", "Ir", "Ir", "Ir", "Sc", "Sc", "Sc", "Ir", "Ir", "Sc", "Ir", "O", "Sc", "Sc", "Sc", "Zn", "Sc", "Ir", "Sc", "O", "O", "O", "O", "O", "O", "Zn", "Zn", "Zn", "Zn", "Zn", "Zn", "O", "O", "O", "O", "O", "O", "O", "Zn", "Zn", "Zn", "Zn", "Zn", "Zn", "Zn", "O", "O", "O", "O", "O", "O", "O", "Zn", "Zn", "Zn", "Zn", "Zn", "Zn", "Zn", "O", "O", "O", "O", "O", "O", "O", "Zn", "Zn", "Zn", "Zn", "Zn", "Zn", "Zn", "O", "O", "O", "O", "O", "O", "O", "Zn", "Zn", "Zn", "Zn", "Zn", "Zn", "Zn", "O", "O", "O", "O", "O", "O", "O", "Zn", "Zn", "Zn", "Zn", "Zn", "Zn", "Zn", "O", "O", "O", "O", "O", "O", "O", "Zn", "Zn", "Zn", "Zn", "Zn", "Zn", "Zn", "Zn", "Zn", "Zn", "Zn", "O", "O", "Zn", "O", "Zn", "O", "O", "O", "Zn", "Sc", "O", "O", "O", "O", "Sc", "Sc", "O", "Sc", "O", "Sc", "O", "O", "Sc", "Sc", "Ir", "Ir", "Ir", "Sc", "Sc", "Sc", "Ir", "Ir", "Ir", "Ir", "Ir", "Sc", "Sc", "Sc", "Sc", "Ir", "Ir", "Ir", "Ir", "Sc", "Sc", "Sc", "Sc", "Ir", "Ir", "Ir", "Ir", "Sc", "Sc", "Sc", "Sc"], "cartesian_positions_angstrom": [[-4.937, -3.456, -16.283], [-2.541, 3.511, -16.189], [-5.751, 0.704, -16.101], [-1.762, -0.74, -16.092], [-5.004, 3.18, -15.064], [-0.781, 1.758, -14.982], [-1.917, 5.764, -15.01], [-3.256, 1.065, -14.452], [-6.229, -1.433, -14.4], [-3.622, -2.069, -14.341], [-7.334, 2.431, -14.21], [-4.841, 4.511, -13.284], [-3.092, 3.235, -12.745], [-4.861, 0.596, -12.577], [-1.562, -0.127, -12.567], [-7.63, 0.532, -12.504], [-6.319, 3.522, -12.047], [-3.508, 5.681, -11.95], [-6.474, -2.1, -11.964], [-4.674, 2.413, -11.531], [-6.115, -0.354, -11.118], [-0.172, 0.242, -11.031], [-3.229, 0.09, -11.132], [-1.72, 2.833, -11.025], [-5.099, -3.092, -10.823], [-3.342, 1.802, -10.157], [-2.031, 4.736, -10.156], [-4.476, -1.088, -10.146], [-2.828, 7.182, -10.069], [-4.709, 4.982, -9.942], [-6.691, -3.906, -9.843], [-3.253, 1.877, -8.249], [-1.628, 4.67, -8.252], [-4.791, -0.965, -8.242], [-1.56, -0.924, -8.19], [-6.492, 1.876, -8.165], [-4.882, 4.688, -8.064], [-6.539, -3.722, -7.996], [-6.445, 0.033, -7.662], [-4.926, 2.765, -7.543], [-3.195, 0.005, -7.542], [-8.02, 2.756, -7.443], [-1.703, 2.858, -7.467], [-4.884, -2.778, -7.448], [-3.214, 5.621, -7.464], [-4.861, -2.795, -5.503], [-6.469, -0.016, -5.629], [-3.234, 0.006, -5.583], [-4.855, 2.8, -5.556], [-0.002, -0.002, -5.489], [-1.642, 2.821, -5.526], [-3.231, 5.614, -5.526], [-6.492, -3.734, -4.896], [-1.589, 4.697, -4.898], [-4.864, -0.912, -4.907], [-6.466, 1.84, -4.916], [-1.63, -0.927, -4.89], [-3.254, 1.868, -4.895], [-4.857, 4.66, -4.902], [-6.478, -3.74, -2.929], [-1.619, 4.675, -2.929], [-4.858, -0.935, -2.929], [-6.478, 1.87, -2.929], [-1.619, -0.935, -2.929], [-3.239, 1.87, -2.929], [-4.858, 4.675, -2.929], [-4.858, -2.805, -2.296], [-6.478, 0.0, -2.296], [-3.239, 0.0, -2.296], [-4.858, 2.805, -2.296], [0.0, 0.0, -2.296], [-1.619, 2.805, -2.296], [-3.239, 5.61, -2.296], [-4.858, -2.805, -0.316], [-6.478, 0.0, -0.316], [-3.239, 0.0, -0.316], [-4.858, 2.805, -0.316], [0.0, 0.0, -0.316], [-1.619, 2.805, -0.316], [-3.239, 5.61, -0.316], [-6.478, -3.74, 0.316], [-1.619, 4.675, 0.316], [-4.858, -0.935, 0.316], [-6.478, 1.87, 0.316], [-1.619, -0.935, 0.316], [-3.239, 1.87, 0.316], [-4.858, 4.675, 0.316], [-6.478, -3.74, 2.296], [-1.619, 4.675, 2.296], [-4.858, -0.935, 2.296], [-6.478, 1.87, 2.296], [-1.619, -0.935, 2.296], [-3.239, 1.87, 2.296], [-4.858, 4.675, 2.296], [-4.858, -2.805, 2.929], [-6.478, 0.0, 2.929], [-3.239, 0.0, 2.929], [-4.858, 2.805, 2.929], [0.0, 0.0, 2.929], [-1.619, 2.805, 2.929], [-3.239, 5.61, 2.929], [-4.8, -2.83, 4.984], [-6.443, 0.034, 4.943], [-3.247, -0.056, 4.894], [-4.858, 2.833, 4.914], [-0.026, 0.02, 4.912], [-1.628, 2.783, 4.988], [-3.25, 5.585, 4.948], [-6.435, -3.74, 5.385], [-1.585, 4.714, 5.47], [-4.854, -0.95, 5.57], [-6.498, 1.926, 5.504], [-1.608, -0.943, 5.55], [-3.381, 1.761, 5.561], [-4.808, 4.643, 5.742], [-1.978, 2.535, 7.294], [-3.319, 5.447, 7.861], [-5.059, 3.359, 8.029], [-6.432, 0.266, 7.949], [-1.531, -1.015, 7.526], [-1.449, 4.506, 7.513], [-4.713, -2.748, 8.059], [-6.53, 2.117, 7.481], [-3.054, 0.313, 7.861], [-4.777, -0.792, 7.598], [-6.645, -3.54, 8.096], [-5.375, 3.242, 9.914], [-8.153, 2.838, 8.425], [-0.711, 3.613, 9.504], [-2.94, 0.448, 9.77], [-2.98, 4.915, 9.688], [-6.6, -0.04, 9.959], [-5.066, -2.376, 10.197], [-4.58, -0.36, 10.541], [-4.799, 4.96, 10.74], [-8.121, 2.417, 10.397], [-2.059, 6.032, 10.98], [-2.29, -1.541, 11.511], [-1.605, 0.497, 11.324], [-1.272, 2.603, 11.092], [-4.549, 1.171, 11.909], [-6.221, 2.366, 11.479], [-5.974, -2.791, 12.274], [-2.418, 3.884, 12.449], [-5.49, 4.154, 13.219], [-4.968, -0.427, 13.221], [-2.806, -1.877, 13.487], [-3.921, 2.076, 13.691], [-7.309, -0.509, 14.005], [-6.463, -4.906, 13.83], [-2.27, 0.336, 14.925], [-6.357, 1.823, 14.923], [-3.207, 4.574, 14.978], [-5.56, -2.568, 14.989], [-2.319, 6.938, 15.892], [-5.554, 4.074, 15.955], [-1.514, 2.648, 15.776], [-4.724, -0.159, 15.885], [-6.358, -4.782, 16.933], [-3.114, -1.992, 16.904], [-7.183, -0.585, 16.852], [-3.936, 2.187, 16.867], [-3.115, 4.528, 17.868], [-6.354, 1.745, 17.882], [-2.302, 0.365, 17.882], [-5.57, -2.457, 17.852], [-2.307, 6.885, 18.825], [-5.562, 4.078, 18.863], [-1.496, 2.696, 18.821], [-4.729, -0.12, 18.804], [-3.921, 2.191, 19.845], [-7.147, -0.543, 19.831], [-3.103, -1.975, 19.798], [-6.384, -4.826, 19.906]]}}], "notes_on_the_results": {"notes": ["in cell 1 one or more of the contact's atoms have at least four O neighbours, as in their oxide, which the mixed layer's thickness can miss; the barrier is that of this reacted interface", "in cell 1 the two interfaces together hold much more O than the semiconductor's formula gives, as the search could add and remove atoms; a real contact with less O to draw on could have another barrier", "at electron barriers under 0.37 eV the Fermi level is inside r²SCAN's own conduction band, whose electrons may hold the barrier up", "in its cell the two crystals have mixed, so the interface isn't abrupt: the barrier there is that of the mixed layer found, and not of the contact's own crystal and face, and the interface energy includes the heat of that reaction, as far as this thin cell and short search let it go", "the search could add or remove atoms at the chemical potentials given, as if from a reservoir, and the interface energy includes what that gained; had the two crystals been their only source, with pure elements left over, the same cells would give 0.45 J/m², or less if those elements reacted in turn"]}, "run_times": ["structure search with the learned potential PET-MAD (174 atoms): 938 s on 16 vCPUs (AMD EPYC).", "r²SCAN relaxation in our DFT code (174 atoms): 435 s on 16 vCPUs (Intel Xeon).", "r²SCAN single point in our DFT code (174 atoms): 879 s on 16 vCPUs (AMD EPYC)."]}